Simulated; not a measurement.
{"series": "A film of a tetragonal (P4mm) perovskite-type crystal (001), 13 cation planes thick, ending in BO₂, at the polar bulk's lattice, between Pt(001) electrodes", "what_changes": "the film", "about": "These values are gathered from the members' own records, and the series may have further members that aren't given here. A pair of members is compared in the methods that have both. The methods disagree on it if two put it in opposite orders, each by more than any stated margin, and it's otherwise too close to tell if one is within that margin. Signs are counted likewise. A percentage is null where the mean size is within the margin. Agreement between methods doesn't show that they're right.", "quantities": [{"quantity": "the electron barrier at the top electrode, with the polarisation pointing towards it, with HSE06's band edges, in eV", "methods_and_checks": ["Each is a shorted, periodic stack at 0 K, relaxed in r²SCAN+rVV10 in VASP from one domain, with interfaces that the learned potential PET-MAD proposed. The other methods are single points on that structure. The electrodes are strained onto the film, by amounts and in cells that can differ between members. An alloy is one ordered arrangement. A stack with an electrode of pure Fe, Co or Ni has collinear spin, and any other has no spin, even if it's magnetic. A barrier is the distance from the Fermi level to the film's band edge, extrapolated to its outermost cations along the straight line of the electrostatic potential at its middle's atoms, whose slope is the field. In a polar (001) fluorite that line is fitted with a tail from each face, which falls to 31% a plane, so its field is the one that the middle would have without the faces' distortions. The values with HSE06's edges are r²SCAN+rVV10's, moved by HSE06's shift of the edge in the film's bulk, so for one bulk their changes are r²SCAN+rVV10's own. These ideal interfaces miss our marks against measured ones, which are rough, oxidised and full of defects. Our 52 barriers with HSE06's edges are a mean of 0.6 eV (28%) off, counting three that we couldn't calculate as wholly wrong, and their changes between electrodes 0.47 eV (94%), with 71% of signs right. In GaN the Fermi level always came out too near the valence band, by up to 1.2 eV. In our own tests, HSE06 in the whole stack differed from its edges alone by a mean of 0.15 eV, and by up to 0.7 (25%). An electrode twice as thick moved two stacks' barriers by up to 0.07 eV (3%), and Quantum ESPRESSO matched VASP's PBEsol barriers to a mean of 0.01 eV (under 1%). Faces of nearly the same energy can have very different barriers, and the search can miss a lower one. Between HfO₂, Hf₀.₅Zr₀.₅O₂ and ZrO₂ on one electrode, beyond the usual shift between those films, 30% of the barriers differed by over 0.25 eV (14% of their mean), and the worst by 2.5 eV, which can reverse the change on switching. So such a difference may come from the face that was found, and not from the film or electrode."]}, {"quantity": "the electron barrier at the top electrode, with the polarisation pointing towards it, in eV", "methods_and_checks": ["Each is a shorted, periodic stack at 0 K, relaxed in r²SCAN+rVV10 in VASP from one domain, with interfaces that the learned potential PET-MAD proposed. The other methods are single points on that structure. The electrodes are strained onto the film, by amounts and in cells that can differ between members. An alloy is one ordered arrangement. A stack with an electrode of pure Fe, Co or Ni has collinear spin, and any other has no spin, even if it's magnetic. A barrier is the distance from the Fermi level to the film's band edge, extrapolated to its outermost cations along the straight line of the electrostatic potential at its middle's atoms, whose slope is the field. In a polar (001) fluorite that line is fitted with a tail from each face, which falls to 31% a plane, so its field is the one that the middle would have without the faces' distortions. These ideal interfaces miss our marks against measured ones, which are rough, oxidised and full of defects. Our 52 barriers with HSE06's edges are a mean of 0.6 eV (28%) off, counting three that we couldn't calculate as wholly wrong, and their changes between electrodes 0.47 eV (94%), with 71% of signs right. In GaN the Fermi level always came out too near the valence band, by up to 1.2 eV. In our own tests, HSE06 in the whole stack differed from its edges alone by a mean of 0.15 eV, and by up to 0.7 (25%). An electrode twice as thick moved two stacks' barriers by up to 0.07 eV (3%), and Quantum ESPRESSO matched VASP's PBEsol barriers to a mean of 0.01 eV (under 1%). Faces of nearly the same energy can have very different barriers, and the search can miss a lower one. Between HfO₂, Hf₀.₅Zr₀.₅O₂ and ZrO₂ on one electrode, beyond the usual shift between those films, 30% of the barriers differed by over 0.25 eV (14% of their mean), and the worst by 2.5 eV, which can reverse the change on switching. So such a difference may come from the face that was found, and not from the film or electrode."], "members": [{"member": "BaTiO₃", "note": "Its cell has 16 Å², with an electrode strained by up to 1%. It has doubts on the k-mesh. ", "r²SCAN+rVV10": -0.27, "PBEsol": -0.28, "LDA": -0.28, "RPBE": -0.27, "TASK": -0.27}, {"member": "PbTiO₃", "note": "Its cell has 15 Å², with an electrode strained by up to 1%. It has doubts on carriers that may spill into the film in r²SCAN+rVV10.", "r²SCAN+rVV10": 0.27, "PBEsol": 0.1, "LDA": 0.06, "RPBE": 0.14, "TASK": 0.41}], "agreement": {"margin": 0.05, "all methods": {"on_each_member's_sign": {"agree": 2, "disagree": 0}, "on_each_pair's_order": {"agree": 1, "disagree": 0}}, "PBEsol against r²SCAN+rVV10": {"on_each_member's_sign": {"agree": 2, "disagree": 0}, "on_each_pair's_order": {"agree": 1, "disagree": 0}, "mean_difference": -0.09, "mean_absolute_difference_as_percent_of_the_mean_size": 33.3, "mean_absolute_difference_in_changes_between_members_as_percent_of_their_mean_size": 29.6}, "LDA against r²SCAN+rVV10": {"on_each_member's_sign": {"agree": 2, "disagree": 0}, "on_each_pair's_order": {"agree": 1, "disagree": 0}, "mean_difference": -0.11, "mean_absolute_difference_as_percent_of_the_mean_size": 40.7, "mean_absolute_difference_in_changes_between_members_as_percent_of_their_mean_size": 37.0}, "RPBE against r²SCAN+rVV10": {"on_each_member's_sign": {"agree": 2, "disagree": 0}, "on_each_pair's_order": {"agree": 1, "disagree": 0}, "mean_difference": -0.065, "mean_absolute_difference_as_percent_of_the_mean_size": 24.1, "mean_absolute_difference_in_changes_between_members_as_percent_of_their_mean_size": 24.1}, "TASK against r²SCAN+rVV10": {"on_each_member's_sign": {"agree": 2, "disagree": 0}, "on_each_pair's_order": {"agree": 1, "disagree": 0}, "mean_difference": 0.07, "mean_absolute_difference_as_percent_of_the_mean_size": 25.9, "mean_absolute_difference_in_changes_between_members_as_percent_of_their_mean_size": 25.9}}}, {"quantity": "the electron barrier at the top electrode, with the polarisation pointing away from it, with HSE06's band edges, in eV", "methods_and_checks": ["Each is a shorted, periodic stack at 0 K, relaxed in r²SCAN+rVV10 in VASP from one domain, with interfaces that the learned potential PET-MAD proposed. The other methods are single points on that structure. The electrodes are strained onto the film, by amounts and in cells that can differ between members. An alloy is one ordered arrangement. A stack with an electrode of pure Fe, Co or Ni has collinear spin, and any other has no spin, even if it's magnetic. A barrier is the distance from the Fermi level to the film's band edge, extrapolated to its outermost cations along the straight line of the electrostatic potential at its middle's atoms, whose slope is the field. In a polar (001) fluorite that line is fitted with a tail from each face, which falls to 31% a plane, so its field is the one that the middle would have without the faces' distortions. The values with HSE06's edges are r²SCAN+rVV10's, moved by HSE06's shift of the edge in the film's bulk, so for one bulk their changes are r²SCAN+rVV10's own. These ideal interfaces miss our marks against measured ones, which are rough, oxidised and full of defects. Our 52 barriers with HSE06's edges are a mean of 0.6 eV (28%) off, counting three that we couldn't calculate as wholly wrong, and their changes between electrodes 0.47 eV (94%), with 71% of signs right. In GaN the Fermi level always came out too near the valence band, by up to 1.2 eV. In our own tests, HSE06 in the whole stack differed from its edges alone by a mean of 0.15 eV, and by up to 0.7 (25%). An electrode twice as thick moved two stacks' barriers by up to 0.07 eV (3%), and Quantum ESPRESSO matched VASP's PBEsol barriers to a mean of 0.01 eV (under 1%). Faces of nearly the same energy can have very different barriers, and the search can miss a lower one. Between HfO₂, Hf₀.₅Zr₀.₅O₂ and ZrO₂ on one electrode, beyond the usual shift between those films, 30% of the barriers differed by over 0.25 eV (14% of their mean), and the worst by 2.5 eV, which can reverse the change on switching. So such a difference may come from the face that was found, and not from the film or electrode."], "members": [{"member": "BaTiO₃", "note": "Its cell has 16 Å², with an electrode strained by up to 1%. It has doubts on the k-mesh. ", "HSE06's edges on r²SCAN+rVV10's line-up": 0.62}, {"member": "PbTiO₃", "note": "Its cell has 15 Å², with an electrode strained by up to 1%. It has doubts on carriers that may spill into the film in r²SCAN+rVV10.", "HSE06's edges on r²SCAN+rVV10's line-up": 1.32}]}, {"quantity": "the electron barrier at the top electrode, with the polarisation pointing away from it, in eV", "methods_and_checks": ["Each is a shorted, periodic stack at 0 K, relaxed in r²SCAN+rVV10 in VASP from one domain, with interfaces that the learned potential PET-MAD proposed. The other methods are single points on that structure. The electrodes are strained onto the film, by amounts and in cells that can differ between members. An alloy is one ordered arrangement. A stack with an electrode of pure Fe, Co or Ni has collinear spin, and any other has no spin, even if it's magnetic. A barrier is the distance from the Fermi level to the film's band edge, extrapolated to its outermost cations along the straight line of the electrostatic potential at its middle's atoms, whose slope is the field. In a polar (001) fluorite that line is fitted with a tail from each face, which falls to 31% a plane, so its field is the one that the middle would have without the faces' distortions. These ideal interfaces miss our marks against measured ones, which are rough, oxidised and full of defects. Our 52 barriers with HSE06's edges are a mean of 0.6 eV (28%) off, counting three that we couldn't calculate as wholly wrong, and their changes between electrodes 0.47 eV (94%), with 71% of signs right. In GaN the Fermi level always came out too near the valence band, by up to 1.2 eV. In our own tests, HSE06 in the whole stack differed from its edges alone by a mean of 0.15 eV, and by up to 0.7 (25%). An electrode twice as thick moved two stacks' barriers by up to 0.07 eV (3%), and Quantum ESPRESSO matched VASP's PBEsol barriers to a mean of 0.01 eV (under 1%). Faces of nearly the same energy can have very different barriers, and the search can miss a lower one. Between HfO₂, Hf₀.₅Zr₀.₅O₂ and ZrO₂ on one electrode, beyond the usual shift between those films, 30% of the barriers differed by over 0.25 eV (14% of their mean), and the worst by 2.5 eV, which can reverse the change on switching. So such a difference may come from the face that was found, and not from the film or electrode."], "members": [{"member": "BaTiO₃", "note": "Its cell has 16 Å², with an electrode strained by up to 1%. It has doubts on the k-mesh. ", "r²SCAN+rVV10": 0.23, "PBEsol": 0.15, "LDA": 0.14, "RPBE": 0.17, "TASK": 0.32}, {"member": "PbTiO₃", "note": "Its cell has 15 Å², with an electrode strained by up to 1%. It has doubts on carriers that may spill into the film in r²SCAN+rVV10.", "r²SCAN+rVV10": 0.8, "PBEsol": 0.62, "LDA": 0.58, "RPBE": 0.66, "TASK": 1.02}], "agreement": {"margin": 0.05, "all methods": {"on_each_member's_sign": {"agree": 2, "disagree": 0}, "on_each_pair's_order": {"agree": 1, "disagree": 0}}, "PBEsol against r²SCAN+rVV10": {"on_each_member's_sign": {"agree": 2, "disagree": 0}, "on_each_pair's_order": {"agree": 1, "disagree": 0}, "mean_difference": -0.13, "mean_absolute_difference_as_percent_of_the_mean_size": 25.2, "mean_absolute_difference_in_changes_between_members_as_percent_of_their_mean_size": 17.5}, "LDA against r²SCAN+rVV10": {"on_each_member's_sign": {"agree": 2, "disagree": 0}, "on_each_pair's_order": {"agree": 1, "disagree": 0}, "mean_difference": -0.155, "mean_absolute_difference_as_percent_of_the_mean_size": 30.1, "mean_absolute_difference_in_changes_between_members_as_percent_of_their_mean_size": 22.8}, "RPBE against r²SCAN+rVV10": {"on_each_member's_sign": {"agree": 2, "disagree": 0}, "on_each_pair's_order": {"agree": 1, "disagree": 0}, "mean_difference": -0.1, "mean_absolute_difference_as_percent_of_the_mean_size": 19.4, "mean_absolute_difference_in_changes_between_members_as_percent_of_their_mean_size": 14.0}, "TASK against r²SCAN+rVV10": {"on_each_member's_sign": {"agree": 2, "disagree": 0}, "on_each_pair's_order": {"agree": 1, "disagree": 0}, "mean_difference": 0.155, "mean_absolute_difference_as_percent_of_the_mean_size": 30.1, "mean_absolute_difference_in_changes_between_members_as_percent_of_their_mean_size": 22.8}}}, {"quantity": "the upward polarisation in the film's middle, as a share of the bulk's at the same strain, after relaxing from the upward state", "methods_and_checks": ["Each is a shorted, periodic stack at 0 K, relaxed in r²SCAN+rVV10 in VASP from one domain, with interfaces that the learned potential PET-MAD proposed. The other methods are single points on that structure. The electrodes are strained onto the film, by amounts and in cells that can differ between members. An alloy is one ordered arrangement. A stack with an electrode of pure Fe, Co or Ni has collinear spin, and any other has no spin, even if it's magnetic. The barriers' changes on switching also miss our mark. Eight are a mean of 0.7 eV (130%) from measured ones, which is worse than guessing no change. SrRuO₃'s screening length on BaTiO₃ is 2.1 and 3.4 times two measured ones. An electrode twice as thick moved two stacks' changes by 0.05 eV (14 and 10%). Faces of nearly the same energy can have very different barriers, and the search can miss a lower one. Between HfO₂, Hf₀.₅Zr₀.₅O₂ and ZrO₂ on one electrode, beyond the usual shift between those films, 30% of the barriers differed by over 0.25 eV (14% of their mean), and the worst by 2.5 eV, which can reverse the change on switching. So such a difference may come from the face that was found, and not from the film or electrode."], "members": [{"member": "BaTiO₃", "note": "Its cell has 16 Å², with an electrode strained by up to 1%. It has doubts on the k-mesh. ", "r²SCAN+rVV10": 0.59}, {"member": "PbTiO₃", "note": "Its cell has 15 Å², with an electrode strained by up to 1%. It has doubts on carriers that may spill into the film in r²SCAN+rVV10.", "r²SCAN+rVV10": 0.91}]}, {"quantity": "the top electrode's electron barrier with the polarisation pointing away from it, less that with it pointing towards it, in eV", "methods_and_checks": ["Each is a shorted, periodic stack at 0 K, relaxed in r²SCAN+rVV10 in VASP from one domain, with interfaces that the learned potential PET-MAD proposed. The other methods are single points on that structure. The electrodes are strained onto the film, by amounts and in cells that can differ between members. An alloy is one ordered arrangement. A stack with an electrode of pure Fe, Co or Ni has collinear spin, and any other has no spin, even if it's magnetic. A barrier is the distance from the Fermi level to the film's band edge, extrapolated to its outermost cations along the straight line of the electrostatic potential at its middle's atoms, whose slope is the field. In a polar (001) fluorite that line is fitted with a tail from each face, which falls to 31% a plane, so its field is the one that the middle would have without the faces' distortions. A cubic electrode on a perovskite starts from one registry in both polarities, and otherwise each polarity has its own lowest interfaces. A change in their bonding can outweigh the imperfect screening, and reverse the sign. The barriers' changes on switching also miss our mark. Eight are a mean of 0.7 eV (130%) from measured ones, which is worse than guessing no change. SrRuO₃'s screening length on BaTiO₃ is 2.1 and 3.4 times two measured ones. An electrode twice as thick moved two stacks' changes by 0.05 eV (14 and 10%). Faces of nearly the same energy can have very different barriers, and the search can miss a lower one. Between HfO₂, Hf₀.₅Zr₀.₅O₂ and ZrO₂ on one electrode, beyond the usual shift between those films, 30% of the barriers differed by over 0.25 eV (14% of their mean), and the worst by 2.5 eV, which can reverse the change on switching. So such a difference may come from the face that was found, and not from the film or electrode."]}, {"quantity": "the top electrode's effective screening length, in Å", "methods_and_checks": ["Each is a shorted, periodic stack at 0 K, relaxed in r²SCAN+rVV10 in VASP from one domain, with interfaces that the learned potential PET-MAD proposed. The other methods are single points on that structure. The electrodes are strained onto the film, by amounts and in cells that can differ between members. An alloy is one ordered arrangement. A stack with an electrode of pure Fe, Co or Ni has collinear spin, and any other has no spin, even if it's magnetic. A barrier is the distance from the Fermi level to the film's band edge, extrapolated to its outermost cations along the straight line of the electrostatic potential at its middle's atoms, whose slope is the field. In a polar (001) fluorite that line is fitted with a tail from each face, which falls to 31% a plane, so its field is the one that the middle would have without the faces' distortions. The effective screening length is ε₀ times the barrier's change on switching, over the displacement field's. A cubic electrode on a perovskite starts from one registry in both polarities, and otherwise each polarity has its own lowest interfaces. A change in their bonding can outweigh the imperfect screening, and reverse the sign. The barriers' changes on switching also miss our mark. Eight are a mean of 0.7 eV (130%) from measured ones, which is worse than guessing no change. SrRuO₃'s screening length on BaTiO₃ is 2.1 and 3.4 times two measured ones. An electrode twice as thick moved two stacks' changes by 0.05 eV (14 and 10%). Faces of nearly the same energy can have very different barriers, and the search can miss a lower one. Between HfO₂, Hf₀.₅Zr₀.₅O₂ and ZrO₂ on one electrode, beyond the usual shift between those films, 30% of the barriers differed by over 0.25 eV (14% of their mean), and the worst by 2.5 eV, which can reverse the change on switching. So such a difference may come from the face that was found, and not from the film or electrode."]}, {"quantity": "the field along the polarisation, in MV/cm", "methods_and_checks": ["Each is a shorted, periodic stack at 0 K, relaxed in r²SCAN+rVV10 in VASP from one domain, with interfaces that the learned potential PET-MAD proposed. The other methods are single points on that structure. The electrodes are strained onto the film, by amounts and in cells that can differ between members. An alloy is one ordered arrangement. A stack with an electrode of pure Fe, Co or Ni has collinear spin, and any other has no spin, even if it's magnetic. A barrier is the distance from the Fermi level to the film's band edge, extrapolated to its outermost cations along the straight line of the electrostatic potential at its middle's atoms, whose slope is the field. In a polar (001) fluorite that line is fitted with a tail from each face, which falls to 31% a plane, so its field is the one that the middle would have without the faces' distortions. A cubic electrode on a perovskite starts from one registry in both polarities, and otherwise each polarity has its own lowest interfaces. A change in their bonding can outweigh the imperfect screening, and reverse the sign. The barriers' changes on switching also miss our mark. Eight are a mean of 0.7 eV (130%) from measured ones, which is worse than guessing no change. SrRuO₃'s screening length on BaTiO₃ is 2.1 and 3.4 times two measured ones. An electrode twice as thick moved two stacks' changes by 0.05 eV (14 and 10%). Faces of nearly the same energy can have very different barriers, and the search can miss a lower one. Between HfO₂, Hf₀.₅Zr₀.₅O₂ and ZrO₂ on one electrode, beyond the usual shift between those films, 30% of the barriers differed by over 0.25 eV (14% of their mean), and the worst by 2.5 eV, which can reverse the change on switching. So such a difference may come from the face that was found, and not from the film or electrode."]}]}